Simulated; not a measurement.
{"formula": "Ca3Mn2O6", "space_group": "I4/mmm", "property": "infrared spectrum", "method": {"name": "r²SCAN+U (U = 1.7 eV on Mn), from the harmonic vibrations at Γ and the Born charges, with those charges from Berry phases, and with the electronic permittivity in HSE06", "program": "dft", "known_error": "In our tests of r²SCAN on 200 measured infrared and Raman lines of 41 crystals, half of the frequencies were within 1.6% and nine in ten within 7%, soft ones worst, but no intensity was compared with a measurement; none of those tests was on a magnet."}, "notes": ["In our tests HSE06's electronic permittivity was 5% below the measured one in MnO, and 7 to 25% below PBEsol+U's in four oxides.", "By symmetry, the optical modes are 4A1g + B1g + 5Eg, seen in Raman spectra alone; 4A2u + 5Eu, seen in infrared spectra alone; and B2u, seen in neither.", "Only a few kinds of bond are examined in naming a mode's motion, so it may also stretch others.", "The magnetic order has less symmetry than the atoms, and the modes are averaged over its domains, so any splitting that it causes is left out.", "The lines are at their harmonic, transverse frequencies. Stability away from Γ wasn't calculated. Intensities are areas, averaged over directions and for a mole of the formula as it's written. A relative one has the largest as 100, and is null where symmetry forbids the line. Brackets give the direction of the field that is absorbed. Only the main shares of the kinetic energy are given.", "The remaining notes are on the crystal's structure and ground state.", "In our tests on oxides, the gap in r²SCAN with a U missed measured ones by 0.5 eV on average, and was about as often too wide as too narrow.", "r²SCAN+U can choose the wrong magnetic order, or give one to a crystal that really has none."], "caution": "The crystal's structure or ground state is in some doubt; see the notes after the results.", "structure": {"cell": {"a": 3.733, "c": 19.165}, "sites": [["Ca", "2a", 0, 0, 0], ["Ca", "4e", 0, 0, 0.1854], ["Mn", "4e", 0, 0, 0.4056], ["O", "4e", 0, 0, 0.3014], ["O", "8g", 0, 0.5, 0.0809]], "relaxed_in": "r²SCAN+U (U = 1.7 eV on Mn)", "starting_structure": "a calculated one from the Alexandria database"}, "values": {"infrared_active_lines": 9, "strongest_line_cm-1": 643, "its_intensity_km_per_mol": 4657, "total_intensity_km_per_mol": 10830, "highest_polar_longitudinal_frequency_cm-1": 822, "lines": [{"frequency_cm-1": 82, "symmetry": "Eu (⊥ c)", "relative_intensity": 28, "raman_active": false, "kinetic_energy": "Ca 66%, O 32%"}, {"frequency_cm-1": 95, "symmetry": "Eg", "relative_intensity": null, "raman_active": true, "kinetic_energy": "Ca 84%"}, {"frequency_cm-1": 135, "symmetry": "Eg", "relative_intensity": null, "raman_active": true, "kinetic_energy": "Mn 51%, O 48%"}, {"frequency_cm-1": 152, "symmetry": "B2u", "relative_intensity": null, "raman_active": false, "kinetic_energy": "O 100%"}, {"frequency_cm-1": 164, "symmetry": "Eu (⊥ c)", "relative_intensity": 4, "raman_active": false, "kinetic_energy": "O 66%, Ca 30%"}, {"frequency_cm-1": 193, "symmetry": "A1g", "relative_intensity": null, "raman_active": true, "kinetic_energy": "Mn 78%, O 21%"}, {"frequency_cm-1": 201, "symmetry": "A2u (∥ c)", "relative_intensity": 10, "raman_active": false, "kinetic_energy": "Ca 62%, O 32%"}, {"frequency_cm-1": 244, "symmetry": "Eg", "relative_intensity": null, "raman_active": true, "kinetic_energy": "O 78%"}, {"frequency_cm-1": 247, "symmetry": "Eu (⊥ c)", "relative_intensity": 2, "raman_active": false, "kinetic_energy": "Ca 64%, Mn 25%"}, {"frequency_cm-1": 250, "symmetry": "B1g", "relative_intensity": null, "raman_active": true, "kinetic_energy": "O 100%"}, {"frequency_cm-1": 287, "symmetry": "A1g", "relative_intensity": null, "raman_active": true, "kinetic_energy": "Ca 97%"}, {"frequency_cm-1": 292, "symmetry": "A2u (∥ c)", "relative_intensity": 6, "raman_active": false, "kinetic_energy": "Ca 79%"}, {"frequency_cm-1": 359, "symmetry": "A2u (∥ c)", "relative_intensity": 18, "raman_active": false, "kinetic_energy": "O 47%, Mn 44%"}, {"frequency_cm-1": 367, "symmetry": "Eu (⊥ c)", "relative_intensity": 43, "raman_active": false, "kinetic_energy": "O 74%, Mn 23%"}, {"frequency_cm-1": 372, "symmetry": "Eg", "relative_intensity": null, "raman_active": true, "kinetic_energy": "O 75%, Mn 24%"}, {"frequency_cm-1": 411, "symmetry": "A1g", "relative_intensity": null, "raman_active": true, "kinetic_energy": "O 87%"}, {"frequency_cm-1": 591, "symmetry": "A2u (∥ c)", "relative_intensity": 22, "raman_active": false, "kinetic_energy": "O 84%", "motion": "stretches Mn–O"}, {"frequency_cm-1": 609, "symmetry": "A1g", "relative_intensity": null, "raman_active": true, "kinetic_energy": "O 90%", "motion": "stretches Mn–O"}, {"frequency_cm-1": 640, "symmetry": "Eg", "relative_intensity": null, "raman_active": true, "kinetic_energy": "O 88%", "motion": "stretches Mn–O"}, {"frequency_cm-1": 643, "symmetry": "Eu (⊥ c)", "relative_intensity": 100, "raman_active": false, "kinetic_energy": "O 88%", "motion": "stretches Mn–O"}]}, "ground_state": {"method": "r²SCAN+U", "program": "dft", "energy_above_hull_meV_per_atom": 62, "magnetic_order": "antiferromagnetic"}, "notes_on_the_results": {"notes": ["The Born charges, as means over directions and each element's atoms, are 2.45 for Ca, 3.62 for Mn and −2.43 for O. A line's dipole needn't follow from the mean Born charges, since their principal values run from 2.03 to 4.42 for Mn and from −4.34 to −1.39 for O.", "The remaining notes are on the crystal's structure and ground state.", "Another structure of this formula, one built by analogy in space group R-3c, lies 52 meV per atom below the crystal."]}, "run_times": {"this_property": ["r²SCAN+U finite-difference Γ-point phonons with their ground state, 2 runs (22 atoms, spin-polarised): 7.7 min (120 k-points) and 15 min (336 k-points) on 16 vCPUs (Intel Xeon).", "r²SCAN+U single point with Berry-phase polarisation, 15 runs (22 atoms, 7×7×7 k-mesh, spin-polarised): 28 s to 3.4 min each on 16 vCPUs (Intel Xeon), summing to 23 min.", "HSE06 single point (22 atoms, 36 k-points, spin-polarised): 4.2 min on 16 vCPUs (Intel Xeon).", "HSE06 DFPT permittivity and Born charges with their ground state (22 atoms, 36 k-points, further k-points of its own for the field's response, spin-polarised): 5.8 min on 32 vCPUs (Intel Xeon).", "Together these used 16 vCPU-hours."]}}